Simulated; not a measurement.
{"formula": "La3Zn2Si4", "space_group": "C2/m", "property": "optical response and colour of a metal", "method": {"name": "r²SCAN", "program": "dft", "known_error": "In our tests on 21 metals, its reflectance near 633 nm missed the measured one by 4 percentage points in the median, but by 19 to 28 in copper, TiN and AuAl₂, and in an earlier test by 38 in VN."}, "notes": ["The spectrum is that of independent particles, without local fields or spin–orbit coupling. The free electrons' damping isn't calculated, but taken as 0.1 eV. The transitions between bands are smeared by 0.1 eV, and their lifetimes, which would smooth peaks and dips, are left out.", "A reflectance is a flat surface's at normal incidence, and the colour is that of its mirror reflection in daylight. They and ε are means over polarisations. The film is free-standing and has that mean ε, and the sunlight is AM1.5G. The sphere is far smaller than the wavelength, and a value for a range is a mean over photon energy. The dip is the lowest clear local minimum from 390 to 750 nm, and its place is only rough.", "r²SCAN misplaces the f levels of La, so the transitions from or to them are unreliable.", "The lowest plasmon is taken as the first energy at which ε₁ rises through zero with an ε₂ under 2, or under 5 if that zero is sharp. The strongest peak of energy loss can lie far higher. Over 8 eV ε₁ often grazes zero, so the plasmon can be many eV wide, and another zero could have counted. Its energy hasn't been tested against measurement."], "structure": {"cell": {"a": 11.417, "b": 4.159, "c": 8.411, "beta": 96.94}, "sites": [["La", "2a", 0, 0, 0], ["La", "4i", 0.3347, 0, 0.3297], ["Zn", "4i", 0.3899, 0, 0.7209], ["Si", "4i", 0.0583, 0, 0.3917], ["Si", "4i", 0.2805, 0, 0.9461]], "relaxed_in": "r²SCAN", "starting_structure": "a calculated one from the Alexandria database"}, "values": {"unscreened_plasma_energy_of_free_electrons_eV": 3.08, "least_unscreened_plasma_energy_over_polarisations_eV": 2.51, "polarisation_of_plasmon_and_onset": "in the direction in which the crystal conducts best", "lowest_plasmon_eV": 13.85, "interband_onset_eV": null, "reflectance_percent": {"450 nm": 40, "550 nm": 46, "633 nm": 51, "650 nm": 52}, "permittivity_at_633_nm": {"ε1": -0.22, "ε2": 16}, "dip_in_reflectance": {"wavelength_nm": 440, "reflectance_percent": 40}, "interband_ε2": {"0.5 eV": 28, "0.75 eV": 25, "1 eV": 27, "1.25 eV": 26, "1.5 eV": 25, "2 eV": 15, "3 eV": 13, "5 eV": 8.1}, "plasmonic_quality_−ε1/ε2_at_633_nm": 0.01, "colour_CIELAB": {"L*": 74, "a*": 1, "b*": 6, "C*": 6}, "sunlight_absorbed_by_an_opaque_piece_percent": 49, "daylight_through_a_10_nm_film_percent": 30, "width_of_hyperbolic_range_eV": 0.0, "absorption_of_a_small_sphere_in_water_um2_per_um3": {"400 to 700 nm": 16, "700 to 1350 nm": 5.0}, "mean_interband_ε2_from_800_to_2500_nm": 26}, "ground_state": {"method": "r²SCAN", "program": "dft", "energy_above_hull_meV_per_atom": 0, "magnetic_order": "none"}, "notes_on_the_results": {"notes": ["The free electrons' plasma energy is 3.08 eV (3.4 at 23° from c, 3.3 along b and 2.5 at 30° from a). The plasmon is given for light polarised in the direction in which the crystal conducts best. That polarisation's ε₁ first rises through zero at 0.65 eV, but with an ε₂ of 22 that is too damped to count as a plasmon. The lowest zero that is sharp, or has little loss, is the plasmon at 13.85 eV.", "For light polarised in the direction in which the crystal conducts best, the ε₂ of the transitions between bands is already over 1 at 0.3 eV, the lowest energy that is looked at, so no onset is given. A clear window, in which it stays under 1 just above the plasmon, is looked for only where the plasmon lies under 5 eV.", "At 633 nm, by axis, ε is −2.3 + 14i at 34° from c, 0.06 + 17i along b and 1.6 + 18i at 27° from a.", "The absorption of a small sphere of it in water has no strong, clear peak between 0.5 and 5 eV, but rises to 62 μm² per μm³ by 5 eV. The sphere's plasmon needs ε₁ near −3.5 and a small ε₂.", "From 3.26 eV to 4.57 eV, ε₁ is negative for one polarisation and positive for another, and that is the widest of several such stretches. But to count as hyperbolic it has to be larger in size than ε₂ in both, and no such range is 0.05 eV wide. Within that stretch it comes nearest at 4.16 eV, where ε is −4.1 + 12i at 37° from c and 3.5 + 11i at 43° from a."]}, "run_times": {"this_property": ["r²SCAN single point with independent-particle optics (9 atoms, 375 k-points, 93 empty bands, k·p interpolation between the k-points): 5.2 min on 16 vCPUs (AMD EPYC)."]}}